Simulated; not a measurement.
{"film": "amorphous In–Sn–Zn oxide (In:Sn:Zn = 4:1:1)", "defect": "a proton", "series": "Protons in whole cells of amorphous oxides, from film to film", "method": "Plane-wave PAW DFT in our DFT code, at the one k-point (¼, ¼, ¼) and at the film's own fixed lattice. r²SCAN found the structures, with the middle of a smooth cutoff at 330 eV in the searches and then at 540 eV. HSE06, DD-PBE0 and HISS are single points at those structures, at 510 eV. DD-PBE0 has 1/ε∞ = 0.248 of exact exchange, by the film's calculated ε∞, and HISS is a double range-separated hybrid. An even number of electrons was relaxed without spin, and then tested for a lower magnetic state in r²SCAN, but not in the hybrids. \"HSE06, relaxed\" has each structure converged again in HSE06. The search alone was at the k-point (½, ½, ½). A site is named by the metals about its O in the perfect film. The proton was relaxed from three starts on every O, and from more on the lower ones, with no anneal of the film. The hydride was relaxed in holes throughout the cell, and again about the lowest. A minimum or a hop wasn't kept if its atoms that move over 0.5 Å are 20 or more, and form a chain across the cell, and so join their own images. A glass can relax for good when it's disturbed. So at low or limiting minima the defect was undone and the film relaxed, and any gain of over 0.05 eV was added back there, and at each minimum that is nearer to that film than to the first. That test can miss a gain, so a low site may still owe some of its depth to one. It can also find a gain that a form hadn't taken, which puts that form too high. At −1, H was also searched throughout the cell as a hydroxyl beside two electrons that metals trap, mostly by drawing two metals together as the O between them made way, or by making room for a lone pair on any Sn, Sb or Ge. That search was at (¼, ¼, ¼), and passed over any form whose undoing left the glass itself lower. Each such form has its own correction for images. It had no hops, so how fast it arises is unknown. Hops between those minima were then tried in rounds, the likeliest to carry the flow first, by nudged elastic bands or from guessed saddles, and each saddle was converged and relaxed down both sides. It gets the lesser of their gains, and lies no lower than either. A converged elastic band also joins its own ends, at its top, and a low one that failed to was run longer, with twice the images. A band can step over a narrow saddle or a gain, or pass through a minimum or a hop that spans the cell, and so may join its ends too low. The search paired only minima whose O lie within 3.5 Å in the perfect film, and tried at most two hops between two O. But the film can shift two O together, so a last stage also allowed pairs whose O lie further apart, and any hop that was guessed to be low. It tried those that were likely to lower the way across, in up to six rounds. The long-range barrier is the top of the lowest way that was found from a site to its own periodic image, over the cell's lowest site, without the zero-point energy. The diffusivity D is that of one defect in equilibrium on the whole periodic network, as the mean of three axes. The search aims at the lowest way in any direction, so D is often that of one channel, which repeats from cell to cell. Rates are from harmonic transition-state theory with quantum modes and no thermal expansion, times Skodje and Truhlar's tunnelling factor for a parabolic barrier. A prefactor is one saddle's rate divided by exp(−barrier/kT), so it includes the zero-point energy, which the barrier leaves out. Every method's rate has r²SCAN's prefactor, in which any other mode within 15 cm⁻¹ of zero counts as 15. The modes are the whole cell's, at the search's settings. A site's share of the time includes its vibrations' free energy, and a rate from the lowest site counts only for that site's share. Only the sites and saddles that matter most were converged at 540 eV, and have their own hybrids and modes. The rest keep the search's energies, moved as those moved on average, though a hybrid can reorder them by a few tenths of an eV. A step's free energy is never taken as lower than that of either end. Where unconverged minima more than halved D in that way, the weightiest were converged too. A missed hop would make D too low, and a missed deeper site too high. A real film also has rarer and deeper sites than one cell, and other defects that trap, so fewer defects should move more slowly there. A formation energy has the Fermi level at the same method's conduction edge, with the atoms at rest, counts O from ½O₂ and H from ½H₂, and has Kumagai and Oba's correction for a charge's images, as the mean over the cell's converged structures at that charge. The level is the Fermi level at which the lowest forms that were found at the two charges tie, wherever they lie in the cell. It's counted from that edge, so one in the gap is negative. D at the edge is for the Fermi level at the conduction edge, if the proton freely becomes the cell's lowest hydride or, where that was searched, its lowest hydroxyl beside two trapped electrons, which are assumed not to move. It counts H's own three modes in each. A hydride can in fact hop, which may raise it by several decades where the (+1/−1) level is in the gap, while a lower form at −1 would lower it. A metal counts as bonded to O and to H within 2.65 and 2.45 Å for In, 2.6 and 2.35 Å for Sn and 2.5 and 2.25 Å for Zn. A bond to O is broken or made if it passes that by 0.15 Å on both sides.", "film's_making": "The film is modelled by 6 cubic and periodic cells of 150 atoms, with no surface and no hydrogen of their own. They're fully oxidised (In at +3, Sn at +4, Zn at +2), so no cation dopes them, and they have no carriers. A learned potential cooled each from a melt, at 30 K/ps from 1,900 to 700 K, at no pressure. Its cations began mixed at random, and cells so small can't show whether they would separate. r²SCAN relaxed the cells to zero pressure, though a cube keeps a shear stress, mostly of 1 to 2 GPa, and aged them: it put a vacancy (neutral, and +2) or a proton at each O, or a hydride beside each metal atom, relaxed, undid that and relaxed again, and kept forms that were over 0.04 eV lower with no O–O or metal–metal bond. A wider search can still find lower ones. A sputtered or ALD film isn't made so, and its structure may differ.", "known_errors": "The following tests are of the same methods in amorphous In–Ga–Zn oxides, and not in this film. In six cells of different compositions, r²SCAN's search went on with more starts at every O and about 70% more hops, but within its limits on which minima it pairs. That moved the barrier by at most 0.04 eV (3%), and D at 300 °C by at most 0.4 of a decade. An anneal by a learned potential, of 32 ps at up to 900 K, then led to a deeper site in two, by 0.12 and 0.18 eV (9 and 15% of the barrier, and about a decade in D), or in all six, by up to 0.5, if changes that span the cell count. In 14 cells the lowest site and the two weightiest saddles were converged again in a cell eight times as large, in r²SCAN at the lower cutoff and with no new search. The heights of 27 saddles moved by 0.12 eV (root mean square; 9% of the mean barrier), and by up to 0.3, while 1 didn't converge. None of those cells was of lowered density. Some of a site's depth in a hybrid may be a gain of the film's that r²SCAN lacks. The remaining tests were of single hops in such films. At the full cutoff and with opposite finite differences, 12 hops' r²SCAN prefactors moved by 0.08 of a decade (root mean square; 20%), but the harmonic approximation itself wasn't tested. At the same structures, 31 r²SCAN barriers differed in VASP by 0.05 eV (root mean square; 6%). Against the RPA at the same structures, 36 barriers of defects with H were on average 12% lower in r²SCAN, and 7 to 8% in HSE06 and DD-PBE0, while HISS's scattered by 12%. For 24 of bare vacancies, the root mean square difference was 5% in HSE06 and DD-PBE0, 10% in r²SCAN and 14% in HISS.", "lab_check": "Nothing that this method gives for defects in this film has been checked against measurements. Against six measured amorphous oxides with Sn or Mg, HSE06's gaps were on average 31% too narrow, and HISS's and DD-PBE0's 12 and 15% off (root mean squares). What follows is of the same method in oxides of In, Ga and Zn alone. For H⁺ in crystalline In₂O₃, HSE06's diffusivity at 450 °C was 6 times the measured one, within our bar of 30 times, but its activation energy was 44% (0.21 eV) too high, which misses our bar of 25%. In amorphous InGaZnO₄, HSE06's diffusivity (a geometric mean of eight cells) was off from four measured ones by a factor of 12 (from the logarithms' root mean square), within the bar of 30, being about 12 times too low at 100 °C and 19 times too high at 400. Its activation energy was 54% (0.44 eV) over the slope through those four, which misses the bar of 25%, and the other methods' were 46 to 68% over. The search was widened after the first comparison, in which HSE06 had a factor of 14 and 61%. The four are from one study, by way of a later paper's figure, of films rich in H whose ratio we took to be 1:1:1, and don't lie on one line: deuterium's slope up to 200 °C is 0.89 eV, and H's from 300 °C is 1.29. In crystalline ZnO, where we set no bar as measured slopes disagree, HSE06's diffusivity at 300 °C was about 85 times two measured ones, which traps may lower. Models of films' anneals and transistors' drift that were built on like calculations have missed their tests against measurements.", "cell": {"name": "cell 3", "atoms": "In40 Sn10 Zn10 O90", "side_Å": 12.41, "film's_density_g/cm³": 6.72, "defects_per_cm³": "5e+20"}, "search": "408 relaxations and 366 tried hops (6 of them in the last stage) gave 358 minima and 256 saddles that were kept. Of those, 7 sites and 13 tops were converged at 540 eV and kept, which in r²SCAN at 300 °C have 94% of the defect's time and 59% of the resistance. The main ones are given.", "lowest_sites": [{"site": "O 112 (In4)", "hydrogen": [{"nearest_O_Å": 1.035, "next_O_Å": 1.38, "between_those_O_Å": 2.42, "nearest_O's_metals": "In at 2.18 Å (5 O), In at 2.21 Å (6 O), In at 2.28 Å (6 O)", "Bader_charge_e": 0.62}], "film's_change": {"furthest_move": "In by 1.00 Å", "move_over_0.5_Å": "3 In and 2 O", "bonds_broken": "3 In–O and 1 Zn–O", "bonds_made": "5 In–O"}, "over_the_lowest_eV": {"r²SCAN": 0.0, "HSE06": 0.07, "DD-PBE0": 0.07, "HISS": 0.29, "HSE06, relaxed": 0.04}, "share_of_the_defect's_time_in_r²SCAN": {"100 °C": "90%", "400 °C": "49%"}}, {"site": "O 124 (In4)", "hydrogen": [{"nearest_O_Å": 0.983, "next_O_Å": 1.79, "between_those_O_Å": 2.76, "nearest_O's_metals": "In at 2.15 Å (6 O), In at 2.29 Å (7 O), In at 2.35 Å (5 O)", "Bader_charge_e": 0.6}], "film's_change": {"furthest_move": "In by 0.77 Å", "move_over_0.5_Å": "3 In and 1 O", "bonds_broken": "5 In–O and 2 Zn–O", "bonds_made": "4 In–O"}, "over_the_lowest_eV": {"r²SCAN": 0.08, "HSE06": 0.0, "DD-PBE0": 0.0, "HISS": 0.0, "HSE06, relaxed": 0.0}, "share_of_the_defect's_time_in_r²SCAN": {"100 °C": "0%", "400 °C": "1%"}}], "lowest_way_across_in_r²SCAN": {"steps": 16, "sites": "O 95 (In2Zn), O 74 (In2Sn), O 126 (InSnZn), O 132 (In3Sn), O 125 (In4), O 108 (In3Sn), O 112 (In4), O 95 (In2Zn)"}, "limiting_steps": [{"step": "the proton moves to another O", "top": "a saddle", "sites": ["In2Sn", "In3"], "H_moves_Å": 3.35, "film's_change": {"furthest_move": "In by 0.78 Å", "move_over_0.5_Å": "1 In", "bonds_broken": "1 In–O", "bonds_made": "2 In–O"}, "hydrogen": [{"nearest_O_Å": 1.201, "next_O_Å": 1.24, "between_those_O_Å": 2.38, "nearest_O's_metals": "In at 2.16 Å (6 O), In at 2.18 Å (6 O), In at 2.29 Å (6 O)", "Bader_charge_e": 0.6}], "atoms_within_3.5_Å_of_the_moving_H_xyz": "H 0.00 0.00 0.00; O 0.77 0.72 0.58; O -0.30 -0.89 -0.80; In 1.71 0.27 -1.31; In 0.43 -0.57 2.32; Sn -0.91 -2.69 -0.14; O -1.06 0.96 2.54; O -0.83 2.63 -0.96; In -0.22 2.75 0.96; O -2.56 -1.02 1.05; O 0.14 -2.52 1.55; O 2.34 -1.84 -0.23; In -1.32 -0.91 -2.69; O 0.66 -0.07 -3.13; O -2.86 0.56 -1.70", "imaginary_wavenumber_cm⁻¹": 892, "over_the_lowest_site_eV": {"r²SCAN": 1.25, "HSE06": 1.35, "DD-PBE0": 1.36, "HISS": 1.67, "HSE06, relaxed": 1.3}, "prefactor_from_r²SCAN's_lowest_site_THz": {"100 °C": 2200.0, "200 °C": 1000.0, "300 °C": 640.0, "400 °C": 480.0}, "share_of_the_network's_resistance_in_r²SCAN": {"100 °C": "58%", "400 °C": "23%"}}, {"step": "the proton moves to another O, with its O–H bond whole at the top", "top": "a saddle", "sites": ["InSnZn", "In3Sn"], "H_moves_Å": 1.86, "film's_change": {"furthest_move": "In by 1.13 Å", "move_over_0.5_Å": "1 In, 1 O and 1 Zn", "bonds_broken": "1 In–O and 2 Zn–O", "bonds_made": "2 In–O and 1 Zn–O"}, "hydrogen": [{"nearest_O_Å": 0.981, "next_O_Å": 1.91, "between_those_O_Å": 2.66, "nearest_O's_metals": "Sn at 2.06 Å (5 O), In at 2.13 Å (5 O), In at 2.55 Å (6 O)", "Bader_charge_e": 0.61}], "atoms_within_3.5_Å_of_the_moving_H_xyz": "H 0.00 0.00 0.00; O 0.84 -0.42 -0.29; O -1.45 0.71 -1.01; O 0.55 -0.04 2.24; Sn 0.32 -0.93 -2.22; In 1.99 1.37 -0.27; Zn -2.32 -0.90 -0.21; In 0.59 -2.01 1.70; O 0.27 2.77 0.12; O -1.62 -1.91 1.34; O -0.92 -2.34 -1.40; Sn -1.68 2.56 -0.39; O 1.03 0.86 -2.80; O -3.15 0.29 1.38", "imaginary_wavenumber_cm⁻¹": 53, "over_the_lowest_site_eV": {"r²SCAN": 1.1, "HSE06": 1.31, "DD-PBE0": 1.31, "HISS": 1.75, "HSE06, relaxed": 1.29}, "prefactor_from_r²SCAN's_lowest_site_THz": {"100 °C": 130.0, "200 °C": 120.0, "300 °C": 120.0, "400 °C": 130.0}, "share_of_the_network's_resistance_in_r²SCAN": {"100 °C": "12%", "400 °C": "12%"}, "sets_the_barrier_in": ["HISS"]}, {"step": "the proton turns on its O", "top": "a saddle", "sites": ["In3Sn"], "H_moves_Å": 1.82, "film's_change": {"furthest_move": "O by 0.94 Å", "move_over_0.5_Å": "2 O", "bonds_broken": "3 In–O", "bonds_made": "4 In–O"}, "hydrogen": [{"nearest_O_Å": 1.002, "next_O_Å": 1.64, "between_those_O_Å": 2.58, "nearest_O's_metals": "Sn at 2.04 Å (6 O), In at 2.21 Å (5 O), In at 2.54 Å (6 O)", "Bader_charge_e": 0.6}], "atoms_within_3.5_Å_of_the_moving_H_xyz": "H 0.00 0.00 0.00; O 0.30 -0.85 -0.44; O -1.07 1.22 0.24; In -1.93 -0.87 0.80; O 1.71 1.39 0.56; O -0.34 -0.81 2.11; Sn 2.12 -0.07 -0.94; In -0.86 -0.44 -2.28; O 0.63 1.09 -2.22; In 0.62 1.03 2.39; In 0.26 2.73 -0.90; O -2.71 -1.01 -1.30; O 3.07 -1.21 0.54; O -0.52 -2.66 -2.15; O -1.64 -3.07 0.36", "imaginary_wavenumber_cm⁻¹": 53, "over_the_lowest_site_eV": {"r²SCAN": 1.15, "HSE06": 1.41, "DD-PBE0": 1.41, "HISS": 1.88}, "prefactor_from_r²SCAN's_lowest_site_THz": {"100 °C": 1500.0, "200 °C": 1300.0, "300 °C": 1200.0, "400 °C": 1200.0}, "share_of_the_network's_resistance_in_r²SCAN": {"100 °C": "5%", "400 °C": "5%"}, "sets_the_barrier_in": ["HSE06", "DD-PBE0", "HSE06, relaxed"], "notes": ["Here, a run in relaxed HSE06 failed."]}, {"step": "the proton moves to another O, with its O–H bond whole at the top", "top": "a saddle", "sites": ["In4", "In2Zn"], "H_moves_Å": 2.85, "film's_change": {"furthest_move": "O by 0.75 Å", "move_over_0.5_Å": "1 O and 1 In", "bonds_broken": "1 In–O", "bonds_made": "1 In–O and 1 Zn–O"}, "hydrogen": [{"nearest_O_Å": 0.986, "next_O_Å": 1.87, "between_those_O_Å": 2.58, "nearest_O's_metals": "In at 2.13 Å (6 O), In at 2.15 Å (5 O)", "Bader_charge_e": 0.57}], "atoms_within_3.5_Å_of_the_moving_H_xyz": "H 0.00 0.00 0.00; O -0.91 0.16 -0.33; O 1.08 1.23 0.90; In -1.01 1.28 1.50; In -0.14 1.47 -1.83; O 1.26 -1.49 1.42; O 1.82 0.54 -1.53; In 1.12 -2.08 -0.65; In 1.82 0.25 2.59; O -0.73 -3.07 -0.39; O -1.44 -1.02 2.81; In 3.00 1.51 -0.03; O 0.18 -2.13 -2.66", "imaginary_wavenumber_cm⁻¹": 101, "over_the_lowest_site_eV": {"r²SCAN": 1.19, "HSE06": 1.27, "DD-PBE0": 1.27, "HISS": 1.54, "HSE06, relaxed": 1.23}, "prefactor_from_r²SCAN's_lowest_site_THz": {"100 °C": 14.0, "200 °C": 16.0, "300 °C": 18.0, "400 °C": 19.0}, "share_of_the_network's_resistance_in_r²SCAN": {"100 °C": "2%", "400 °C": "2%"}, "sets_the_barrier_in": ["r²SCAN"]}], "long-range_barrier_eV": {"r²SCAN": 1.19, "HSE06": 1.41, "DD-PBE0": 1.41, "HISS": 1.75, "HSE06, relaxed": 1.39}, "its_range_across_methods": {"eV": 0.56, "percent_of_their_mean": 39}, "that_barrier_plus_the_lowest_site's_formation_energy_eV": {"r²SCAN": -0.53, "HSE06": -0.35, "DD-PBE0": -0.06, "HISS": 0.01, "HSE06, relaxed": -0.29}, "level_(+1/−1)_between_the_lowest_forms,_with_H⁻_alone_at_−1,_from_the_conduction_edge_eV": {"r²SCAN": 1.51, "HSE06": 1.42, "DD-PBE0": 1.12, "HISS": 1.1, "HSE06, relaxed": 1.36}, "that_level_with_the_lower_of_H⁻_and_a_hydroxyl_beside_two_trapped_electrons_eV": {"r²SCAN": 1.17, "HSE06": 1.11, "DD-PBE0": 0.82, "HISS": 0.88, "HSE06, relaxed": 1.05}, "methods_agree_on_that_one's_sign": true, "note_on_it": "In r²SCAN it rests on a shallow trap, whose electrons the band may take in a larger cell.", "diffusivity": {"100 °C": {"log10_of_D_in_cm²/s": {"r²SCAN": -15.9, "HSE06": -17.6, "DD-PBE0": -17.5, "HISS": -21.8, "HSE06, relaxed": -17.6}, "range_in_decades": 5.8, "log10_of_D_at_the_edge": "the same", "proton's_over_deuteron's_in_r²SCAN": 2.4}, "200 °C": {"log10_of_D_in_cm²/s": {"r²SCAN": -12.8, "HSE06": -14.0, "DD-PBE0": -13.9, "HISS": -17.0, "HSE06, relaxed": -14.0}, "range_in_decades": 4.2, "log10_of_D_at_the_edge": "the same", "proton's_over_deuteron's_in_r²SCAN": 1.7}, "300 °C": {"log10_of_D_in_cm²/s": {"r²SCAN": -10.8, "HSE06": -11.7, "DD-PBE0": -11.7, "HISS": -14.0, "HSE06, relaxed": -11.7}, "range_in_decades": 3.2, "log10_of_D_at_the_edge": "the same", "proton's_over_deuteron's_in_r²SCAN": 1.4}, "400 °C": {"log10_of_D_in_cm²/s": {"r²SCAN": -9.4, "HSE06": -10.1, "DD-PBE0": -10.1, "HISS": -11.9, "HSE06, relaxed": -10.1}, "range_in_decades": 2.5, "log10_of_D_at_the_edge": "the same", "proton's_over_deuteron's_in_r²SCAN": 1.2}}, "Arrhenius_fit_of_D": {"activation_energy_eV": {"r²SCAN": 1.09, "HSE06": 1.24, "DD-PBE0": 1.23, "HISS": 1.65, "HSE06, relaxed": 1.25}, "log10_of_D0_in_cm²/s": {"r²SCAN": -1.2, "HSE06": -0.8, "DD-PBE0": -0.8, "HISS": 0.5, "HSE06, relaxed": -0.7}}, "notes": ["The defect was undone at 34 minima of charge +1, and the film gained under 0.05 eV at each.", "In relaxed HSE06 the barrier rests on a top that has only its HSE06 single point, moved as the others' were.", "At 4 of the converged sites and tops the run in relaxed HSE06 failed or moved away, so the HSE06 single point stands in, plus the others' mean change on relaxing."], "run_times": ["rough r²SCAN relaxations of a search, in our DFT code, 40 runs (150 atoms): 29 to 446 s each on 4 vCPUs (AMD EPYC, Intel Xeon).", "rough r²SCAN searches for saddles, from guesses or nudged elastic bands, with their descents, in our DFT code, 363 runs (151 atoms): 86 to 2,940 s each on 4 vCPUs (AMD EPYC, Intel Xeon).", "rough r²SCAN nudged elastic bands with twice the images, and their saddles and descents, in our DFT code, 3 runs (151 atoms): 568 to 2,014 s each on 8 vCPUs (Intel Xeon).", "r²SCAN relaxation and single point, in our DFT code, 10 runs (151 atoms): 161 to 401 s each on 8 vCPUs (AMD EPYC, Intel Xeon).", "single points in HSE06, DD-PBE0, HISS, with the search for lower states, in our DFT code, 20 runs (151 atoms): 37 to 86 s each on one H100.", "HSE06 relaxation and single point, in our DFT code, 10 runs (151 atoms): 20 to 27 s each on one H100.", "the whole cell's rough r²SCAN force constants, by finite differences, in our DFT code, 14 runs (151 atoms): 112 to 164 s each on one H100.", "the whole cell's rough r²SCAN force constants, by finite differences, in our DFT code, 3 runs (151 atoms): 1,441 to 2,039 s each on 16 vCPUs (AMD EPYC, Intel Xeon).", "r²SCAN saddle search and single point, in our DFT code, 10 runs (151 atoms): 171 to 810 s each on 8 vCPUs (AMD EPYC, Intel Xeon).", "HSE06 saddle search and single point, in our DFT code, 8 runs (151 atoms): 27 to 47 s each on one H100.", "HSE06 saddle search and single point, in our DFT code (151 atoms): 1,137 s on 16 vCPUs (Intel Xeon).", "the molecule H₂ in each method, in our DFT code (2 atoms): 56 s on one H200."]}